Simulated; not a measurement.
{"formula": "AgVO2F2", "space_group": "P2_1/m", "property": "elastic stiffness", "method": {"name": "r²SCAN, from the stresses under small strains with the atoms relaxed, at 0 K", "program": "dft", "known_error": "In our tests of r²SCAN on semiconductors and insulators without moments, the bulk modulus was typically 6% from the measured one (167 crystals), and the shear modulus 4%, mostly too high (57)."}, "notes": ["The remaining notes are on the crystal's structure and ground state.", "r²SCAN puts Cu's and Ag's filled d levels too high, so such a compound's gap is typically 0.8 to 1.5 eV too narrow, and can close."], "caution": "Some of these results are doubtful; see the notes after them.", "values": {"bulk_modulus_GPa": null, "shear_modulus_GPa": null, "young_modulus_GPa": null, "poisson_ratio": null, "elastically_stable": null, "elastic_constants_GPa": null, "density_g_per_cm3": 4.84}, "structure": {"cell": {"a": 6.589, "b": 3.515, "c": 7.101, "beta": 107.29}, "sites": [["Ag", "2e", 0.1159, 0.25, 0.2529], ["V", "2e", 0.3678, 0.25, 0.7978], ["O", "2e", 0.2068, 0.25, 0.5789], ["O", "2e", 0.5908, 0.25, 0.1302], ["F", "2e", 0.1432, 0.25, 0.9201], ["F", "2e", 0.6196, 0.25, 0.7355]], "relaxed_in": "r²SCAN", "starting_structure": "a calculated one from the Open Quantum Materials Database"}, "ground_state": {"method": "r²SCAN", "program": "dft", "energy_above_hull_meV_per_atom": 9, "magnetic_order": "none"}, "notes_on_the_results": {"notes": ["Two cells with opposite strains lie on average 0.50 meV per atom lower than they would if their stress were linear in the strain, so the stresses give no reliable elastic constants. That happens where the structure is a shallow saddle at 0 K, so that a small strain of either sign tips its atoms off their places.", "A linear fit to the stresses all the same gives, in GPa, C₁₁ = 63.8, C₁₂ = 55.1, C₁₃ = 34.6, C₂₂ = 123, C₂₃ = 46.3, C₃₃ = 102, C₄₄ = −3.0, C₅₅ = 9.7, C₆₆ = 23.3, C₁₅ = 9.6, C₂₅ = 10.1, C₃₅ = 0.6, C₄₆ = −4.0 (atoms relaxed under strains of about 1%, x along a and y in the plane of a and b). By those the crystal would be mechanically unstable, but such a fit can't show that it is. These numbers may be far off, and don't count as results."]}, "run_times": {"this_property": ["r²SCAN relaxation in a fixed cell for the elastic constants, 9 runs (12 atoms, 120 k-points): from 7 s (1 step) to 25 s (9 steps) on 16 vCPUs (AMD EPYC), summing to 2.2 min."]}}